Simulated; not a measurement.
{"formula": "BaCaFeF7", "space_group": "P2_1/c", "property": "effective masses", "method": {"name": "r²SCAN+U without spin–orbit coupling or phonons, as the bare bands' conductivity masses, averaged over each edge's carriers at 300 K", "program": "The DFT code and BoltzTraP2 26.3.1"}, "notes": ["A carrier's mass is the harmonic mean over directions.", "The distance to the next band is the least at one k-point, among the states within 0.1 eV of the edge.", "The moments are held in their order, which a real crystal may have lost at 300 K. Another order, even of nearly the same energy, can halve or double a heavy mass.", "Values are capped at 50 mₑ. A heavier mass is only rough, and the interpolation's noise can make it far too light.", "These masses can depend strongly on the U, and with the same U two codes differed by a quarter in one of our tests. Real carriers in such a crystal may hop as small polarons, which are left out.", "Coordinates of k are in the reciprocal axes of the conventional cell.", "The remaining notes are on the crystal's structure and ground state.", "In our tests on five chlorides and bromides, the gap in r²SCAN with a U was up to 1.5 eV too narrow. We have tested no fluoride, whose gap may be several eV too narrow.", "r²SCAN+U can choose the wrong magnetic order, or give one to a crystal that really has none."], "caution": "Some of these results are doubtful; see the notes after them.", "values": {"electron_mass_mₑ": "over 50", "electron_masses_by_direction_mₑ": {"along a": "over 50", "normal to the ab plane": "over 50", "along b": "over 50"}, "electron_density_of_states_mass_mₑ": 33, "effective_density_of_conduction_states_at_300_K_per_cm3": 4.8e+21, "conduction_bottom_at": "zone-boundary point k = (0, 0.5, 0)", "distance_to_the_next_conduction_band_of_its_spin_eV": 0.0, "hole_mass_mₑ": "over 50", "hole_masses_by_direction_mₑ": {"normal to the ab plane": "over 50", "along a": "over 50", "along b": "over 50"}, "hole_density_of_states_mass_mₑ": 26, "effective_density_of_valence_states_at_300_K_per_cm3": 3.3e+21, "valence_top_at": "near k = (0.17, 0.1, 0.15)", "distance_to_the_next_valence_band_of_its_spin_eV": 0.0}, "structure": {"cell": {"a": 5.561, "b": 10.857, "c": 9.468, "beta": 92.18}, "sites": [["Ba", "4e", 0.2291, 0.1547, 0.4781], ["Ca", "4e", 0.2193, 0.573, 0.363], ["Fe", "4e", 0.3008, 0.6532, 0.7042], ["F", "4e", 0.0211, 0.7375, 0.7725], ["F", "4e", 0.1044, 0.5214, 0.1459], ["F", "4e", 0.1518, -0.0119, 0.1094], ["F", "4e", 0.2181, 0.7349, 0.5256], ["F", "4e", 0.4087, 0.1083, 0.8997], ["F", "4e", 0.4013, 0.5553, 0.8611], ["F", "4e", 0.4951, 0.7072, 0.2734]], "relaxed_in": "r²SCAN+U (U = 2.5 eV on Fe)", "starting_structure": "a calculated one from the Materials Project"}, "ground_state": {"method": "r²SCAN+U", "program": "dft", "energy_above_hull_meV_per_atom": 27, "magnetic_order": "antiferromagnetic", "kind_of_order_is_decided_in_this_method": false}, "notes_on_the_results": {"notes": ["The conduction band comes within 0.02 eV of its bottom at a point near k = (0.17, 0.1, 0.15) too.", "Electrons, whose edge lies at the zone-boundary point k = (0, 0.5, 0): 180 mₑ along a, 330 normal to the ab plane and 68000 along b, with a harmonic mean of 350. Their band comes within 0.02 eV of that edge at a point near k = (0.17, 0.1, 0.15), where the gap counts as direct. Their density-of-states mass, with all bands and valleys, is 33.4 mₑ. At the edge's own wavevector, the next band of its spin lies 0.01 eV higher. Among the states within 0.1 eV of the edge, that vertical distance falls to zero.", "Holes, whose edge lies at a point near k = (0.17, 0.1, 0.15): 76 mₑ normal to the ab plane, 210 along a and 3200 along b, with a harmonic mean of 160. Their density-of-states mass, with all bands and valleys, is 25.7 mₑ. At the edge's own wavevector, the next band of its spin lies 0.03 eV lower. Among the states within 0.1 eV of the edge, that vertical distance falls to zero.", "The remaining notes are on the crystal's structure and ground state.", "The crystal's relaxation moved far from the starting structure.", "Another structure of this formula, one built by analogy with a form of BaCaCrF₇, in space group P2/c, lies 24 meV per atom below the crystal.", "The magnetic order is undecided, since the lowest states are too close to rank with confidence.", "The gap depends on the order: in r²SCAN+U and on the same k-points, another state, with a net moment of 2.5 μB per formula unit, has a gap that is 0.06 eV narrower."], "on_the_method": {"known_error": "We have no test on magnets or on bands as narrow as its electrons' and holes', whose masses depend strongly on the functional and the U, and whose real carriers often hop as small polarons."}}, "run_times": {"this_property": ["r²SCAN+U single point with band energies, 7 runs (40 atoms, 72 k-points, spin-polarised): from 2.0 min (bands at 38 k-points) to 13 min (bands at 160 k-points) on 16 vCPUs (Intel Xeon), summing to 45 min.", "BoltzTraP2, band interpolation and Boltzmann transport (40 atoms, 32 bands, 38 irreducible k-points): 5 s on 4 vCPUs (AMD EPYC).", "Together these used 12 vCPU-hours."]}}